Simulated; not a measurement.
{"formula": "HgCdSe2", "space_group": "Cm", "property": "electronic permittivity and Born charges", "method": {"name": "HSE06 perturbation theory, with the ions held, on the structure from r²SCAN+rVV10", "program": "dft", "known_error": "In our tests of HSE06 on 19 crystals without moments, the electronic permittivity was typically 2% from the measured one, and at worst 35% too low."}, "notes": ["The structure's stability wasn't tested in HSE06.", "The remaining notes are on the crystal's structure and ground state.", "The ground state's two gaps alone don't show whether spin–orbit coupling has inverted the bands."], "caution": "Some of these results are doubtful; see the notes after them.", "values": {"electronic_permittivity": null, "refractive_index": null, "principal_refractive_indices": null, "birefringence": null, "reflectance_below_the_gap": null, "electronic_polarisability_Å3_per_formula_unit": null, "electronic_permittivity_tensor": null, "born_charges_e": null}, "structure": {"cell": {"a": 16.008, "b": 4.331, "c": 7.487, "beta": 117.76}, "sites": [["Hg", "2a", 0, 0, 0], ["Hg", "2a", 0.249, 0, 0.5837], ["Cd", "2a", 0.4988, 0, 0.4993], ["Cd", "2a", 0.7498, 0, 0.0858], ["Se", "2a", 0.0607, 0, 0.3967], ["Se", "2a", 0.312, 0, 0.3114], ["Se", "2a", 0.563, 0, 0.8946], ["Se", "2a", 0.8118, 0, 0.8143]], "relaxed_in": "r²SCAN+rVV10", "starting_structure": "a calculated one from the Alexandria database"}, "ground_state": {"method": "r²SCAN+rVV10", "program": "dft", "energy_above_hull_meV_per_atom": 19, "magnetic_order": "none"}, "notes_on_the_results": {"notes": ["The numbers that follow are only as calculated, and are too unsure to count as results. The response to a field didn't converge with the k-points of our usual mesh, and no finer one was run.", "Electronic permittivity ε∞, with the ions held: 7.43 along b, and from 7.36 to 7.60 in the plane of a and c, with a mean of 7.46. Well below the gap and above the vibrations, the mean gives a refractive index of 2.732, and the birefringence is 0.045.", "Born charges in e, as means over directions, with their range over an element's sites: Hg +2.81, Cd +2.28 to +2.30, Se −2.67 to −2.42.", "Where the gap without exact exchange is narrow or closed, as it is here, HSE06's electronic permittivity can be far off.", "Spin–orbit coupling more than halves the gap in r²SCAN+rVV10, so these values, which leave it out, may be far off.", "The remaining notes are on the crystal's structure and ground state.", "In r²SCAN+rVV10, a gap as narrow as this crystal's is often half the real one, or less."]}, "run_times": {"this_property": ["HSE06 single point (8 atoms, 45 k-points): 32 s on 16 vCPUs (AMD EPYC).", "HSE06 DFPT permittivity and Born charges with their ground state (8 atoms, 45 k-points): 12 min on 32 vCPUs (AMD EPYC).", "Together these used 6.5 vCPU-hours."]}}